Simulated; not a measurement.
{"formula": "Ho", "space_group": "R-3m", "property": "magnetic ground state among collinear orders", "method": {"name": "r²SCAN", "program": "our DFT code", "known_error": "On metals with no moment on V to Ni or in an f shell in our tests, it told rightly whether a magnet has a net moment or is an antiferromagnet in 4 of 7, gave moments to 7 of 18 that have no magnetic order, and made weak magnets' moments several times too large. Its competing phases and elements may have used one too. Put on one zero, their energies agreed within 0.13 meV per atom in nine of ten, but about one magnetic run in fifty ended in another state."}, "notes": ["The moments are spins alone, and a site's is that within a sphere whose radius is about 0.4 of its atom's shortest bond.", "A label such as Ho2 counts that element's sites, in the structure's order.", "Ho is calculated as trivalent, with its 4f electrons held in the core, so their moment and levels are left out. Its PAW file is pslibrary's, regenerated with an added f projector that was set by agreement with VASP.", "r²SCAN can give a metal moments that are too large, or that the real one lacks, and can choose the wrong order."], "caution": "Some of these results are doubtful; see the notes after them.", "values": {"magnetic_order_without_4f_moments": "antiferromagnetic", "kind_of_order_is_decided_in_this_method": true, "net_moment_without_4f_moments_μB_per_formula_unit": 0.0, "site_moments_without_4f_moments_μB": {"Ho2": [0.26, -0.26]}, "list_of_orders": [{"order": "the ground state's order (spins opposed in all of the Ho2–Ho2 pairs at 3.48 Å and all at 6.05 Å)", "energy_meV_per_magnetic_atom": -39}, {"order": "spins opposed in none of the Ho2–Ho2 pairs at 3.48 Å and all at 6.05 Å", "energy_meV_per_magnetic_atom": -27}, {"order": "parallel spins (0.2 μB on Ho)", "energy_meV_per_magnetic_atom": 0}, {"order": "no moments", "energy_meV_per_magnetic_atom": 1.0}]}, "structure": {"cell": {"a": 3.566, "c": 25.643}, "sites": [["Ho", "3a", 0, 0, 0], ["Ho", "6c", 0, 0, 0.2223]], "relaxed_in": "r²SCAN", "starting_structure": "a calculated one from the Materials Project"}, "ground_state": {"method": "r²SCAN", "program": "our DFT code", "energy_above_hull_meV_per_atom": 0}, "notes_on_the_results": {"notes": ["By their coarse meshes of k-points, the list's energies can be several meV off.", "Its only moments lie outside the 4f shells of Ho. The real crystal's order would be set by the 4f moments, which are left out.", "Spins are opposed in all of the Ho2–Ho2 pairs at 3.52 Å and in none at 3.57 Å. The spins form alternating (001) layers, 2.9 to 5.7 Å apart.", "This is the lowest state found from seven collinear starts. The list's distances and energies, per magnetic atom, are from rougher runs with fewer k-points, on the structure relaxed from parallel spins. With the two compared states relaxed and with the full k-points, this state lies 39 meV per magnetic atom below parallel spins. The atoms that count as magnetic here are 2/3 of the Ho."]}}